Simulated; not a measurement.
{"formula": "Ge2SeS3", "space_group": "Cm", "property": "Seebeck coefficient against doping and temperature", "of": {"carriers": "electrons"}, "method": {"name": "Boltzmann equation at a constant relaxation time, on r²SCAN's bands with spin–orbit coupling and without rVV10", "program": "The DFT code and BoltzTraP2 26.3.1"}, "notes": ["BoltzTraP2 interpolated the bands from 289 k-points that symmetry leaves distinct, and misses further points near the edges by about 1 meV.", "Each mass is that of one parabolic band with as many electrons and the same conductivity or Seebeck coefficient.", "The values without an axis are for grains of all orientations side by side. In so low a symmetry the axes are the conductivity's principal ones, which are found anew at each doping and temperature.", "While one sign of carrier conducts, the coefficient depends on how the relaxation time changes with energy, and not on its length. The second set of values has scattering in proportion to the density of states, which in doped crystals missed measurements by more, nearly always falling short, and sometimes had the wrong sign.", "Doping only moves the Fermi level in the static crystal's bands, which is crude at 10²¹ per cm³. Phonon drag and polarons are left out, and whether the crystal can be so doped or so heated isn't calculated.", "The remaining notes are on the crystal's structure and ground state.", "The gap in r²SCAN+rVV10 is typically 20 to 30% too narrow, by our tests."], "caution": "Some of these results are doubtful; see the notes after them.", "values": {"net_doping_per_cm3": [1e+18, 1e+19, 1e+20, 1e+21], "seebeck_coefficient_microvolt_per_K": {"300 K": [-428, -236, -82, -32], "600 K": [-520, -324, -146, -62], "900 K": [-580, -384, -199, -91]}, "seebeck_coefficient_with_scattering_by_density_of_states_microvolt_per_K": {"300 K": [-377, -189, -50, 23], "600 K": [-466, -270, -97, 19], "900 K": [-516, -319, -133, 6]}, "seebeck_coefficient_by_axis_microvolt_per_K": {"best conducting": {"300 K": [-428, -235, -82, -37], "600 K": [-520, -324, -147, -68], "900 K": [-583, -386, -202, -95]}, "second": {"300 K": [-429, -236, -82, -37], "600 K": [-520, -324, -144, -72], "900 K": [-583, -386, -202, -104]}, "third": {"300 K": [-428, -236, -82, -17], "600 K": [-521, -325, -147, -39], "900 K": [-575, -378, -190, -64]}}, "conductivity_over_relaxation_time_1e18_per_ohm_m_s": {"300 K": [0.046, 0.45, 4.2, 28], "600 K": [0.043, 0.43, 4.0, 28], "900 K": [0.039, 0.39, 3.7, 26]}, "conductivity_over_relaxation_time_by_axis_1e18_per_ohm_m_s": {"best conducting": {"300 K": [0.056, 0.55, 5.2, 37], "600 K": [0.052, 0.52, 4.9, 36], "900 K": [0.048, 0.48, 4.6, 34]}, "second": {"300 K": [0.041, 0.4, 3.8, 25], "600 K": [0.038, 0.38, 3.6, 26], "900 K": [0.035, 0.35, 3.3, 25]}, "third": {"300 K": [0.04, 0.4, 3.8, 22], "600 K": [0.038, 0.38, 3.6, 21], "900 K": [0.035, 0.35, 3.3, 19]}}, "fermi_level_above_the_conduction_band_bottom_eV": {"300 K": [-0.06, 0.0, 0.12, 0.45], "600 K": [-0.19, -0.06, 0.1, 0.43], "900 K": [-0.33, -0.15, 0.06, 0.4]}, "conductivity_mass_in_electron_masses": {"300 K": [0.62, 0.62, 0.66, 1.0], "600 K": [0.66, 0.66, 0.7, 1.0], "900 K": [0.72, 0.72, 0.76, 1.1]}, "seebeck_mass_in_electron_masses": {"300 K": [0.6, 0.6, 0.62, 1.1], "600 K": [0.62, 0.62, 0.63, 1.1], "900 K": [0.65, 0.66, 0.68, 1.1]}, "highest_power_factor_over_relaxation_time_1e10_W_per_m_K2_s": {"300 K": 3.2, "600 K": 11, "900 K": 22}, "doping_at_that_power_factor_per_cm3": {"300 K": 4e+19, "600 K": 1e+21, "900 K": 1e+21}, "seebeck_coefficient_at_that_power_factor_microvolt_per_K": {"300 K": -134, "600 K": -62, "900 K": -91}, "with_a_coefficient_of_at_least_100_microvolt_per_K": {"highest_power_factor_over_relaxation_time_1e10_W_per_m_K2_s": {"600 K": 8.6, "900 K": 19}, "doping_at_that_power_factor_per_cm3": {"600 K": 1e+20, "900 K": 7e+20}, "seebeck_coefficient_at_that_power_factor_microvolt_per_K": {"600 K": -134, "900 K": -100}}, "gap_of_these_bands_eV": 1.89}, "structure": {"cell": {"a": 10.684, "b": 5.924, "c": 6.087, "beta": 123.72}, "sites": [["Ge", "4b", 0, 0.2481, 0], ["Se", "2a", 0.367, 0, 0.6424], ["S", "2a", 0.1325, 0, 0.9321], ["S", "2a", 0.6237, 0, 0.3258], ["S", "2a", 0.8732, 0, 0.0813]], "relaxed_in": "r²SCAN+rVV10", "starting_structure": "a calculated one from the Open Quantum Materials Database"}, "ground_state": {"method": "r²SCAN+rVV10", "program": "dft", "energy_above_hull_meV_per_atom": 42, "magnetic_order": "none"}, "notes_on_the_results": {"notes": ["The bands have a gap of 1.89 eV, against a gap of 1.89 eV without spin–orbit coupling.", "Within 0.3 eV of their bottom, the conduction bands have minima at the zone-boundary point k = (1, 0, 0) (one valley). Here k is in the reciprocal axes of the conventional cell. Valleys with a barrier of under 15 meV between them count as one.", "The highest power factor is sought among the dopings of 10¹⁷ to 10²¹ per cm³ that give the coefficient the carriers' own sign, and leave the Fermi level within 0.5 eV of the gap. At 600 and 900 K it is still rising at one of those limits. At 600 and 900 K its coefficient is under 100 μV/K in size, so the carriers' own conduction of heat would leave a poor thermoelectric."], "on_the_method": {"known_error": "In our only tests with gaps over 1 eV in r²SCAN, on three oxides and TiCoSb, whose gaps reach 2.2 eV, it fell short of all 14 measured coefficients, typically by a third."}}, "run_times": {"this_property": ["r²SCAN single point, 2 runs (6 atoms): 11 s (60 k-points) and 15 s (240 k-points) on 4 vCPUs (AMD EPYC).", "r²SCAN single point with band energies, 3 runs (6 atoms, 60 k-points): from 10 s (bands at 21 k-points) to 18 s (bands at 117 k-points) on 4 vCPUs (AMD EPYC), summing to 38 s.", "r²SCAN+SOC single point with band energies, 3 runs (6 atoms, 60 k-points): from 11 s (bands at 45 k-points) to 29 s (bands at 212 k-points) on 16 vCPUs (AMD EPYC), summing to 57 s.", "BoltzTraP2, band interpolation and Boltzmann transport (6 atoms, 12 bands, 289 irreducible k-points): 7 s on 4 vCPUs (AMD EPYC).", "BoltzTraP2, band interpolation and search for valleys (6 atoms, 12 bands, 289 irreducible k-points): 3 s on 4 vCPUs (AMD EPYC).", "Together these used 20 vCPU-minutes."]}}